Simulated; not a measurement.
{"formula": "Mn2Al3", "space_group": "P4_132", "property": "surface energy and work function", "of": {"face": "(1 0 0)", "terminations": ["Al, with Mn at 0.12 Å beneath it as cut", "Al, with Mn at 0.12 Å beneath it as cut"]}, "method": {"name": "r²SCAN on a slab", "program": "dft", "known_error": "In our r²SCAN tests on four faces of Fe and Ni, work functions were 0.25 to 1.0 eV too low, and Fe's mean surface energy matched measurement; other magnets' are untested."}, "notes": ["The slab was started in the crystal's magnetic order, and no other was tried at the face.", "The surface stress is rough: in our test on one face of a metal, it went from 0.8 to 1.9 N/m with the mesh and the thickness.", "The moments are sizes, for each element's outermost atoms, however deep those lie. Each is within a sphere whose radius is about 0.4 of its atom's shortest bond, so a change in that bond at the face changes the value by that alone.", "The slab's two sides end in the same planes, but their atoms may lie differently, so its energy and stress are their means, and any pair of numbers has one for each.", "The slab is bare and stoichiometric. A learned potential (PET-OMat) chose its cut and starting positions, from which r²SCAN relaxed it, with its middle held. A reconstruction may have been missed, and no other thickness was tried.", "The remaining notes are on the crystal's structure and ground state.", "r²SCAN can give a metal moments that are too large, or that the real one lacks, and can choose the wrong order."], "caution": "The crystal's structure or ground state is in some doubt; see the notes after the results.", "structure": {"cell": {"a": 6.538}, "sites": [["Mn", "8c", 0.0638, 0.0638, 0.0638], ["Al", "12d", 0.125, 0.2011, 0.4511]], "relaxed_in": "r²SCAN", "starting_structure": "a calculated one from the Materials Project", "slab": {"atoms": 80, "thickness_A": 13.1, "surface_cell": {"a": 9.16, "b": 9.31, "gamma": 90.0}}}, "values": {"mean_surface_energy_J_per_m2": 1.53, "work_function_eV": [4.28, 4.34], "mean_tensile_surface_stress_averaged_over_directions_N_per_m": 1.0, "outer_atoms_move_out_from_slab_middle_A": [{"Al": -0.03}, {"Al": -0.02}], "moment_within_spheres_of_topmost_atoms_μB": [{"Mn": 3.83}, {"Mn": 3.77}], "their_moment_within_spheres_in_the_crystal_μB": [{"Mn": 2.67}, {"Mn": 2.6}]}, "ground_state": {"method": "r²SCAN", "program": "dft", "energy_above_hull_meV_per_atom": 92, "magnetic_order": "antiferromagnetic"}, "notes_on_the_results": {"notes": ["The cut breaks 32.8 Mn–Al (2.66 to 2.81 Å), 18.8 Al–Al (2.72 to 2.83 Å) and 4.7 Mn–Mn (2.41 to 2.48 Å) bonds per nm², for the two new faces together.", "Another cut of this face gives 1.6 J/m², as the mean of its two sides.", "The remaining notes are on the crystal's structure and ground state.", "In its magnetic order, a distortion strains the crystal by up to 0.9% and shifts atoms by up to 0.04 Å, which is averaged out in the structure that is given."]}, "run_times": {"this_property": ["The learned potential PET-OMat, first guess at the structure, which DFT may not use (40 atoms): 10 s on 4 vCPUs (AMD EPYC).", "The learned potential PET-OMat, screening and relaxations of candidate slabs, 5 runs: from 8 s (at most 96 atoms) to 2.2 min (at most 179 atoms, 4 faces) on 16 vCPUs (Intel Xeon), summing to 5.6 min.", "r²SCAN relaxation in a fixed cell, 5 runs (spin-polarised, cell with vacuum): from 39 min (80 atoms, 16 k-points, 6 steps) to 4.3 h (120 atoms, 12 k-points, 7 steps) on 16 vCPUs, summing to 10 h.", "r²SCAN relaxation in a fixed cell (120 atoms, 12 k-points, spin-polarised, cell with vacuum, 6 steps): 64 min on 32 vCPUs (AMD EPYC).", "r²SCAN single point, 5 runs (spin-polarised, cell with vacuum): from 16 min (80 atoms, 36 k-points) to 84 min (120 atoms, 24 k-points) on 32 vCPUs (AMD EPYC), summing to 3.0 h.", "r²SCAN single point, 4 runs (spin-polarised): from 3.1 min (40 atoms, 360 k-points) to 60 min (80 atoms, 54 k-points, cell with vacuum) on 16 vCPUs (AMD EPYC), summing to 76 min.", "Together these used 317 vCPU-hours.", "These runs were for 6 cuts of its faces together."]}}